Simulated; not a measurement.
{"material": "amorphous SiO₂/largely crystalline HfO₂ with an oxide layer of 50% Gd and 50% Yb", "family": "dipole layers between amorphous silica and largely crystalline hafnia", "design": {"dopant": "Gd", "codopant": "Yb", "share": 50}, "added_cations_1e14_per_cm2": {"Gd": 3.63, "Yb": 3.63}, "method": "Learned potentials made this structure. NEP89 quenched the two films, and PET-MAD relaxed them, and then, with every mass set to 25 u, melted the middle of the stack at 5000 K, held it at 3200 K for 4.5 ps, cooled it to 1400 K in 9 ps and then to 100 K, and relaxed it. r²SCAN in VASP at 420 eV (PAW, Γ point, dipole correction) then relaxed it for up to 12 steps, towards 0.12 eV/Å. Atoms tagged 0 stayed where the potentials put them, and those tagged 2 moved as one body. A threshold shift is the vacuum step of a blank, which is the same stack with a layer of HfO₂, less this stack's. The learned potential is poor for open 4f shells, so it melted Y in place of Gd, and only the DFT relaxation tells the two apart. There Gd is trivalent, with its 4f electrons held in the core, so their levels are left out of the gap. The learned potential is poor for open 4f shells, so it melted Lu in place of Yb, and only the DFT relaxation tells the two apart. There Yb is trivalent, with its 4f electrons held in the core, so their levels are left out of the gap. Our DFT code has no PAW file of Eu, Gd or Yb with 4f in the core, so VASP calculated these cells. The undoped ones are our DFT code's.", "check_against_measurements": "This method missed its check: for six elements, differences between mean shifts were 0.32 V off, where 0.25 was allowed and predicting no change gives 0.44. That supports a large change's direction, and not its size. The other quantities are unchecked. Measured with Gd alone, in other stacks: about −0.35 V from a cap of unknown dose, though +0.11 V without the gate's silicon overlayer (Caraveo-Frescas et al., Applied Physics Letters, 2012). No measured shift was compared for Yb.", "limits": "There is no silicon channel, gate metal or fixed charge, and the layer was put at the interface by hand. The potentials have no explicit long-range electrostatics. PET-MAD's energies favour large dipoles more than r²SCAN's do, so it probably exaggerates differences between layers. The slab's free faces can set its gap. The melt's height is fixed by an assumed volume for each oxide, which the added thickness mostly repeats.", "note": "This is one small glass. Its step scatters from glass to glass by 0.6 to 1.2 V, depending on the layer, so only the mean of many is a prediction. A state's shares are of its weight inside VASP's PAW spheres, and another division would give other shares.", "zero_of_the_shifts": "The blank only adds HfO₂ to HfO₂, which should shift nothing, yet its vacuum step lies 0.26 ± 0.05 V from that of the stack with no layer, for an unknown cause. So the zero of these shifts is unsure by about that much, and those from the blank were mostly more negative than the measured ones.", "threshold_shift_of_all_cells_V": {"mean": -0.424, "standard_error": 0.083, "cells": 128, "mean_from_the_stack_with_no_layer": -0.159}, "r2SCAN": {"vacuum_step_hafnia_less_silica_eV": -1.097, "slab_gap_eV": 4.388, "highest_filled_state_shares": {"O": 0.9, "Si": 0.0, "Hf": 0.05, "Gd": 0.02, "Yb": 0.03}, "lowest_empty_state_shares": {"O": 0.15, "Si": 0.0, "Hf": 0.85, "Gd": 0.0, "Yb": 0.0}, "threshold_shift_V": -0.593, "largest_force_left_eV_per_angstrom": 0.188, "dopants": {"Gd": {"effective_coordination_number": 5.65, "oxygen_bond_angstrom": 2.301, "share_of_its_oxygens_on_Si": 0.32, "share_of_its_oxygens_on_Hf": 0.73}, "Yb": {"effective_coordination_number": 5.43, "oxygen_bond_angstrom": 2.215, "share_of_its_oxygens_on_Si": 0.71, "share_of_its_oxygens_on_Hf": 0.48}}, "Si_O_Si_bridges": 42, "oxygens_on_one_Si": 13, "O_O_bonds": 0}, "structure_from_the_learned_potentials": {"cell_angstrom": [10.5, 10.5, 29.0], "elements": "O O O O O O O O O Si O O Si Si O Si Si Si O O O O O O O Si O O O O O Si O O O O O O O O O O Si Si Si O Si O O O Si O O O Si Si O O Si Si Si O Si O Si Si O O Si O Si Si O Hf O O O O O O O Hf Hf O O O Hf Hf O Hf O O O Hf Hf O Hf O O O Hf O O O O O O Hf O O O O Hf O O Hf O Hf Hf O O O O Hf O Hf O O O O O Hf O Hf Hf O Hf Hf O Hf O Hf O O Gd O O O O Yb O O Gd O Gd Yb O Gd O Yb O Yb O O", "tags": "10010001001010111010110111011000110111100011001000000010111011111011000022212112122111212112221111111212121121222111112212211211122222122122212211111111111111111111", "positions_angstrom": [[3.001, 2.345, 10.166], [7.977, 2.748, 6.91], [0.426, 9.484, 7.492], [1.729, 10.23, 13.109], [2.584, 2.646, 5.782], [4.185, 0.449, 6.243], [9.515, 9.741, 5.305], [1.746, 5.834, 9.989], [2.039, 4.202, 7.809], [7.746, 1.691, 8.105], [9.96, 9.991, 12.306], [6.371, 1.012, 7.648], [2.364, 1.001, 9.546], [0.568, 9.525, 5.866], [1.895, 3.739, 17.672], [5.285, 5.044, 9.76], [1.705, 5.667, 11.603], [9.56, 9.828, 8.28], [5.596, 0.429, 10.322], [1.297, 8.131, 5.368], [8.714, 6.044, 10.144], [3.231, 10.168, 9.716], [8.597, 4.931, 5.668], [9.539, 7.757, 12.014], [7.503, 2.128, 9.644], [4.997, 4.695, 15.148], [0.085, 3.268, 6.28], [8.044, 5.581, 12.625], [5.873, 6.09, 10.869], [8.351, 9.051, 7.524], [9.152, 0.88, 8.11], [5.559, 10.349, 6.901], [2.302, 4.174, 11.976], [0.101, 5.408, 12.032], [2.138, 6.81, 7.544], [1.063, 0.711, 10.501], [9.549, 9.295, 9.796], [3.655, 2.081, 12.816], [2.326, 6.791, 12.539], [9.245, 4.48, 8.252], [2.243, 1.184, 7.935], [7.773, 6.522, 7.619], [9.154, 6.211, 11.698], [5.96, 7.654, 11.428], [9.147, 3.828, 6.744], [1.614, 5.299, 5.485], [3.46, 3.046, 11.567], [8.038, 7.598, 5.283], [1.598, 0.23, 5.533], [6.657, 4.666, 8.879], [1.607, 3.85, 6.29], [4.051, 5.562, 8.802], [10.165, 6.702, 6.648], [6.602, 9.758, 5.762], [6.879, 1.235, 10.852], [1.216, 6.734, 6.209], [0.171, 1.878, 12.775], [7.372, 8.326, 11.052], [4.758, 9.699, 9.657], [2.69, 1.112, 6.365], [2.407, 3.836, 16.096], [5.549, 7.658, 12.955], [8.827, 9.136, 11.256], [4.822, 8.371, 10.53], [0.733, 0.525, 12.083], [8.066, 5.465, 8.8], [4.815, 3.893, 10.904], [7.952, 0.155, 11.43], [8.619, 6.443, 6.247], [5.19, 9.317, 8.133], [2.451, 5.576, 8.557], [8.099, 9.102, 5.912], [5.596, 4.007, 21.9], [4.126, 7.507, 23.287], [2.83, 2.26, 23.662], [4.832, 7.59, 18.189], [5.272, 9.257, 23.713], [7.166, 5.746, 19.963], [10.048, 7.586, 18.764], [8.125, 4.008, 21.71], [6.813, 2.313, 20.058], [6.712, 5.757, 22.191], [1.461, 2.26, 22.188], [1.503, 2.43, 20.048], [4.555, 4.69, 18.724], [9.284, 2.068, 19.632], [1.463, 9.259, 22.185], [0.507, 9.185, 17.598], [0.024, 2.257, 23.714], [2.608, 0.554, 19.583], [7.066, 3.935, 17.671], [2.831, 9.262, 23.66], [2.829, 5.763, 23.661], [4.126, 0.507, 23.29], [8.079, 3.891, 19.536], [3.911, 2.132, 19.319], [2.918, 3.983, 19.606], [9.023, 10.091, 14.716], [1.142, 10.154, 15.747], [9.791, 4.676, 15.763], [0.2, 9.146, 14.397], [2.876, 7.509, 21.703], [1.596, 9.3, 20.077], [5.27, 5.756, 23.713], [10.344, 7.926, 15.932], [8.08, 5.76, 23.667], [1.149, 0.635, 18.165], [7.853, 10.493, 16.387], [0.346, 4.01, 21.901], [7.182, 9.214, 20.053], [0.347, 7.509, 21.9], [0.024, 9.259, 23.713], [9.376, 7.508, 23.293], [7.333, 1.556, 15.258], [4.24, 0.814, 16.381], [8.253, 3.401, 15.878], [6.469, 4.095, 14.968], [4.575, 9.342, 16.816], [4.124, 4.006, 23.291], [8.126, 0.509, 21.708], [9.028, 9.975, 18.086], [8.082, 2.261, 23.668], [8.127, 7.508, 21.709], [0.176, 2.46, 18.276], [1.943, 5.701, 19.973], [6.713, 2.259, 22.193], [3.822, 9.833, 18.686], [6.415, 9.224, 16.184], [1.887, 7.763, 17.611], [2.875, 0.509, 21.704], [5.598, 0.509, 21.901], [9.378, 0.507, 23.291], [0.347, 0.509, 21.897], [1.461, 5.76, 22.187], [5.863, 6.002, 17.832], [5.272, 2.258, 23.717], [6.714, 9.258, 22.19], [7.909, 0.557, 19.543], [5.6, 7.508, 21.9], [9.376, 4.008, 23.294], [8.081, 9.261, 23.666], [8.224, 7.564, 19.447], [2.873, 4.009, 21.706], [0.023, 5.759, 23.715], [0.296, 6.042, 17.188], [5.015, 6.097, 15.945], [6.754, 0.802, 17.944], [9.791, 4.383, 18.606], [9.39, 2.015, 16.823], [3.857, 7.156, 13.986], [7.587, 6.948, 17.717], [1.934, 5.24, 15.486], [5.276, 2.35, 17.737], [4.069, 3.652, 16.04], [0.346, 3.884, 13.891], [8.494, 1.255, 13.365], [8.779, 3.253, 13.901], [2.998, 7.672, 19.438], [6.794, 2.203, 12.144], [2.903, 0.779, 14.669], [1.775, 2.625, 15.23], [6.483, 4.261, 12.733], [4.547, 4.991, 13.642], [3.588, 8.932, 15.14]]}, "structure_after_r2SCAN": {"cell_angstrom": [10.5, 10.5, 29.0], "elements": "O O O O O O O O O Si O O Si Si O Si Si Si O O O O O O O Si O O O O O Si O O O O O O O O O O Si Si Si O Si O O O Si O O O Si Si O O Si Si Si O Si O Si Si O O Si O Si Si O Hf O O O O O O O Hf Hf O O O Hf Hf O Hf O O O Hf Hf O Hf O O O Hf O O O O O O Hf O O O O Hf O O Hf O Hf Hf O O O O Hf O Hf O O O O O Hf O Hf Hf O Hf Hf O Hf O Hf O O Gd O O O O Yb O O Gd O Gd Yb O Gd O Yb O Yb O O", "tags": "10010001001010111010110111011000110111100011001000000010111011111011000022212112122111212112221111111212121121222111112212211211122222122122212211111111111111111111", "positions_angstrom": [[2.998, 2.338, 10.144], [7.977, 2.748, 6.91], [0.426, 9.484, 7.492], [1.774, 10.222, 12.917], [2.584, 2.646, 5.782], [4.185, 0.449, 6.243], [9.515, 9.741, 5.305], [1.726, 5.882, 9.952], [2.039, 4.202, 7.809], [7.746, 1.691, 8.105], [9.955, 10.048, 12.198], [6.371, 1.012, 7.648], [2.364, 0.997, 9.522], [0.568, 9.525, 5.866], [1.943, 3.948, 17.417], [5.289, 5.054, 9.743], [1.707, 5.724, 11.553], [9.56, 9.828, 8.28], [5.548, 0.434, 10.294], [1.297, 8.131, 5.368], [8.726, 6.068, 10.126], [3.202, 10.146, 9.719], [8.597, 4.931, 5.668], [9.585, 7.804, 12.007], [7.483, 2.144, 9.63], [5.081, 4.762, 14.971], [0.085, 3.268, 6.28], [8.048, 5.678, 12.609], [5.891, 6.08, 10.865], [8.351, 9.051, 7.524], [9.152, 0.88, 8.11], [5.559, 10.349, 6.901], [2.327, 4.228, 11.899], [0.106, 5.445, 11.952], [2.138, 6.81, 7.544], [1.003, 0.734, 10.368], [9.545, 9.249, 9.767], [3.675, 2.116, 12.754], [2.289, 6.862, 12.491], [9.245, 4.48, 8.252], [2.243, 1.184, 7.935], [7.773, 6.522, 7.619], [9.165, 6.267, 11.678], [5.958, 7.647, 11.437], [9.147, 3.828, 6.744], [1.614, 5.299, 5.485], [3.476, 3.081, 11.512], [8.038, 7.598, 5.283], [1.598, 0.23, 5.533], [6.657, 4.666, 8.879], [1.607, 3.85, 6.29], [4.051, 5.562, 8.802], [10.165, 6.702, 6.648], [6.602, 9.758, 5.762], [6.836, 1.228, 10.811], [1.216, 6.734, 6.209], [0.223, 1.893, 12.657], [7.387, 8.298, 11.082], [4.729, 9.681, 9.65], [2.69, 1.112, 6.365], [2.509, 3.946, 15.859], [5.501, 7.686, 12.942], [8.824, 9.143, 11.223], [4.839, 8.346, 10.498], [0.746, 0.537, 11.953], [8.066, 5.465, 8.8], [4.831, 3.879, 10.844], [7.924, 0.145, 11.347], [8.619, 6.443, 6.247], [5.19, 9.317, 8.133], [2.451, 5.576, 8.557], [8.099, 9.102, 5.912], [5.694, 4.154, 21.56], [4.225, 7.655, 22.947], [2.929, 2.408, 23.322], [5.093, 7.815, 17.88], [5.371, 9.404, 23.373], [7.266, 5.9, 19.637], [10.195, 7.711, 18.536], [8.224, 4.156, 21.37], [6.906, 2.438, 19.718], [6.811, 5.904, 21.851], [1.56, 2.408, 21.847], [1.583, 2.565, 19.737], [4.583, 5.094, 18.595], [9.379, 2.199, 19.348], [1.562, 9.406, 21.845], [0.666, 9.281, 17.4], [0.122, 2.404, 23.374], [2.715, 0.71, 19.256], [7.153, 4.089, 17.413], [2.93, 9.409, 23.32], [2.928, 5.91, 23.321], [4.224, 0.654, 22.95], [8.182, 4.019, 19.254], [3.958, 2.34, 18.968], [2.993, 4.174, 19.301], [9.129, 10.169, 14.549], [1.216, 10.196, 15.526], [9.927, 4.655, 15.596], [0.25, 9.166, 14.201], [2.975, 7.656, 21.363], [1.705, 9.442, 19.713], [5.369, 5.904, 23.373], [10.439, 7.972, 15.725], [8.179, 5.907, 23.326], [1.254, 0.786, 17.86], [7.998, 10.565, 16.172], [0.444, 4.157, 21.561], [7.263, 9.354, 19.765], [0.446, 7.657, 21.56], [0.123, 9.406, 23.373], [9.475, 7.656, 22.953], [7.407, 1.63, 15.095], [4.391, 0.93, 16.082], [8.322, 3.475, 15.653], [6.538, 4.135, 14.789], [4.806, 9.494, 16.555], [4.223, 4.154, 22.951], [8.225, 0.656, 21.368], [9.148, 10.027, 17.887], [8.181, 2.408, 23.328], [8.226, 7.655, 21.368], [0.268, 2.59, 18.002], [1.951, 5.845, 19.674], [6.812, 2.406, 21.853], [3.952, 10.009, 18.385], [6.599, 9.308, 15.83], [2.035, 7.861, 17.325], [2.974, 0.656, 21.364], [5.696, 0.656, 21.56], [9.477, 0.655, 22.951], [0.446, 0.656, 21.556], [1.56, 5.908, 21.847], [6.033, 6.155, 17.606], [5.371, 2.405, 23.377], [6.812, 9.406, 21.85], [8.025, 0.676, 19.259], [5.698, 7.655, 21.559], [9.474, 4.155, 22.954], [8.18, 9.408, 23.325], [8.358, 7.748, 19.134], [2.972, 4.156, 21.366], [0.122, 5.906, 23.375], [0.431, 6.126, 17.014], [5.112, 6.165, 15.76], [6.804, 0.755, 17.708], [9.881, 4.494, 18.366], [9.409, 2.062, 16.634], [3.802, 7.159, 13.969], [7.768, 7.076, 17.422], [2.118, 5.352, 15.182], [5.434, 2.402, 17.455], [4.156, 3.745, 15.885], [0.411, 3.905, 13.713], [8.533, 1.299, 13.216], [8.793, 3.319, 13.68], [3.218, 7.767, 19.117], [6.766, 2.195, 12.095], [2.954, 0.793, 14.495], [1.865, 2.689, 15.083], [6.547, 4.289, 12.604], [4.61, 5.029, 13.47], [3.706, 9.044, 14.979]]}, "run_times": ["melt and quench of 2 cells with the learned potential PET-MAD, 64 runs (164 atoms): 2,868 to 4,470 s each on 4 vCPUs (AMD EPYC, Intel Xeon).", "r²SCAN relaxation in VASP, 128 runs (164 atoms): 917 to 5,126 s each on 16 vCPUs (AMD EPYC, Intel Xeon).", "HSE06 single point in VASP, 4 runs (164 atoms): 1,371 to 2,022 s each on 16 vCPUs (AMD EPYC, Intel Xeon)."]}